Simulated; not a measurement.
{"material": "amorphous Si₈₇Al₁₃ oxynitride with 43% N", "nominal_atomic_percent": {"Al": 5.01, "N": 26.41, "O": 35.01, "Si": 33.56}, "how_its_cells_were_made": "The learned potential PET-MAD-S 1.6 cooled 6 melts of about 99 atoms (starting temperature 3600 to 4400 K) at 79 to 96 K/ps, with its pressure corrected to DFT's, to 45% of their starting temperature, and then to 300 K in a few ps. VASP, in r²SCAN+rVV10 without spin, then relaxed each glass's atoms and volume at 0 K. Springs kept the hot anions from pairing. So fast a quench leaves more disorder than a real glass has, and the composition may really crystallise or unmix.", "cell": "Number 1 of 6. One cell's values scatter about the glass's.", "atoms_in_the_cell": {"Al": 5, "N": 27, "O": 35, "Si": 34}, "structure": {"method": "A learned potential's quench, last relaxed in r²SCAN+rVV10 by our DFT code.", "cubic_cell_side_angstrom": 10.559, "positions_angstrom": {"Al": [[3.9, 8.29, 7.61], [9.13, 6.98, 4.11], [0.14, 0.62, 4.74], [9.96, 2.38, 9.78], [5.37, 0.59, 6.63]], "N": [[9.1, 5.59, 1.5], [4.83, 2.3, 6.07], [0.62, 6.03, 7.2], [8.67, 6.72, 5.89], [7.46, 3.38, 1.86], [0.0, 2.37, 5.26], [6.27, 4.8, 5.83], [8.91, 3.81, 9.98], [3.42, 5.38, 5.17], [3.34, 0.52, 4.07], [4.69, 6.55, 7.43], [2.65, 1.42, 7.05], [5.52, 1.27, 2.1], [10.1, 8.57, 3.15], [7.08, 2.35, 4.36], [1.05, 10.34, 8.63], [10.51, 2.32, 8.04], [3.63, 10.1, 1.32], [8.32, 5.29, 3.97], [5.57, 0.74, 8.42], [5.03, 3.61, 3.59], [4.43, 3.63, 8.33], [4.01, 9.04, 9.36], [1.19, 9.34, 0.71], [0.84, 0.53, 3.03], [2.18, 3.21, 3.68], [5.35, 9.14, 2.97]], "O": [[10.13, 0.92, 0.1], [4.64, 5.79, 10.21], [5.46, 7.16, 4.8], [1.95, 2.15, 9.58], [10.25, 8.57, 6.94], [1.27, 10.29, 5.74], [9.32, 9.34, 9.62], [8.41, 1.54, 6.6], [0.47, 3.43, 0.56], [6.61, 10.52, 5.59], [8.95, 0.11, 4.49], [6.78, 8.85, 8.7], [0.4, 5.77, 10.04], [8.82, 4.08, 6.54], [2.77, 4.4, 0.49], [2.65, 5.62, 8.77], [0.73, 5.07, 4.8], [7.79, 10.26, 2.26], [7.73, 8.25, 3.88], [2.24, 3.89, 6.8], [6.52, 6.72, 2.27], [4.26, 1.92, 10.33], [2.71, 1.97, 1.57], [8.84, 7.03, 8.52], [6.57, 2.75, 9.87], [2.35, 8.72, 3.14], [2.94, 7.33, 0.73], [2.34, 8.28, 6.89], [4.12, 9.85, 6.37], [6.89, 5.3, 0.08], [7.82, 7.75, 0.3], [10.07, 3.53, 2.94], [6.15, 10.05, 0.3], [3.65, 5.55, 2.44], [1.2, 7.9, 9.03]], "Si": [[7.43, 3.78, 0.16], [4.25, 5.37, 8.66], [0.96, 9.4, 2.47], [6.27, 2.64, 2.83], [4.96, 5.98, 5.84], [8.17, 8.26, 9.36], [5.26, 2.28, 9.1], [0.55, 3.56, 4.19], [2.03, 3.02, 0.35], [7.71, 1.04, 5.24], [1.37, 1.4, 8.19], [5.59, 9.83, 9.35], [3.52, 5.82, 0.84], [7.57, 6.38, 1.06], [1.22, 6.3, 8.77], [1.78, 5.27, 6.06], [3.53, 2.9, 7.0], [8.68, 4.34, 2.68], [3.68, 9.67, 3.02], [9.99, 4.79, 0.25], [9.7, 7.04, 7.11], [2.22, 1.55, 3.19], [4.14, 1.12, 1.12], [6.17, 7.75, 3.49], [2.83, 0.21, 5.78], [3.53, 4.44, 3.66], [5.8, 3.29, 5.13], [7.99, 5.17, 5.63], [6.2, 10.26, 1.89], [9.62, 2.66, 6.66], [2.9, 8.9, 0.19], [8.7, 9.48, 3.33], [0.13, 10.07, 10.1], [1.09, 8.92, 7.68]]}}, "density": {"method": "The volume that VASP's r²SCAN+rVV10 gave after the learned potential's quench.", "known_error": "It was 4% from the measured density (root mean square) in 45 oxide glasses and dense films.", "g_per_cm3": 2.86}, "thermal_conductivity": {"method": "Calculated by the harmonic theory of Allen and Feldman, in r²SCAN+rVV10 without spin, by our plane-wave PAW DFT code. That relaxed the cell's atoms again at its volume, to 0.003 eV/Å, and found its force constants by perturbation theory, at 500 eV and Γ. They were interpolated to 4×4×4 wavevectors, with the long-ranged forces of the Born charges. A mode's diffusivity sums its couplings to the others by the heat flux, and we gave that sum's delta function a Gaussian's standard deviation of 1.7 meV, which is four spacings of the lower half of the modes. The modes have Bose–Einstein statistics, and the structure is frozen at every temperature. Anharmonicity, the long free paths of sound waves, any electrons' heat and a film's interfaces are left out.", "known_error": "It usually reads low, and it failed its check on films. For about 55 bulk oxide glasses at room temperature, it gave a median 0.8 of the measured value, and 0.65 to 1.1 for eight in ten. About a quarter of those were measured as diffusivities, which we multiplied by our own heat capacities. For 19 oxide and nitride films the median was 0.8 too, but that range was 0.5 to 1.6, and it predicted the changes between one laboratory's films no better than assuming none. In–Zn and In–Ga–Zn oxides read 0.45 to 0.75, and no oxide of Hf or Zr could be checked. Other temperatures are nearly unchecked, and the cold values can be much lower still, as Si₃N₄'s was at 100 K.", "at_300_k_w_per_m_k": 1.21, "along_x_y_and_z_at_300_k_w_per_m_k": [1.29, 1.14, 1.18], "by_temperature_w_per_m_k": {"100 K": 0.474, "150 K": 0.74, "200 K": 0.941, "250 K": 1.09, "300 K": 1.21, "400 K": 1.36, "500 K": 1.46, "600 K": 1.52}}, "dielectric_response": {"method": "Perturbation theory in r²SCAN+rVV10 by our DFT code, on a shifted 2×2×2 mesh, with the ions' part from the harmonic modes at Γ. One soft mode can dominate that part in a cell.", "known_error": "These weren't themselves checked against measurements. In 356 oxide cells both constants were a median 2% above those of a method in VASP, whose static constant erred by about 25% against measured oxides. That one was 1.6 to 1.8 times too high for five of nine films with much La or Zr, and only 0.4 to 0.6 of the four highest measured constants, those of Nb₂O₅, SrTa₂O₆, LaLuO₃ and a bismuth borate.", "electronic_dielectric_constant": 3.15, "static_dielectric_constant": 6.74, "mean_born_charges_e": {"Al": 2.7, "N": -2.21, "O": -1.88, "Si": 3.29}}, "run_times": ["r²SCAN+rVV10 relaxation, perturbation theory with a field and Allen–Feldman sums in our DFT code (101 atoms): 337 s on 16 vCPUs (AMD EPYC)."]}